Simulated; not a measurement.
{"formula": "CaPdAgGe2", "space_group": "I-4m2", "property": "surface energy and work function", "of": {"face": "(1 0 1)", "terminations": ["Ca, with Pd at 1.00 Å beneath it as cut", "Ag, with Ge at 0.53 Å beneath it as cut"]}, "method": {"name": "r²SCAN on a slab", "program": "dft", "known_error": "In our r²SCAN tests, work functions were 0.2 eV too low on average and up to 0.7 (37 faces of 16 crystals), and five elements' mean surface energies within 21% of measurement; compounds' are untested."}, "notes": ["The surface stress is rough: in our test on one face of a metal, it went from 0.8 to 1.9 N/m with the mesh and the thickness.", "The cut breaks 16.4 Ca–Ge (3.30 Å), 12.3 Ca–Ag (3.38 Å), 8.2 Pd–Ag (3.06 Å), 4.1 Ag–Ge (2.57 Å), 4.1 Ca–Pd (3.38 Å) and 4.1 Pd–Ge (2.57 Å) bonds per nm², for the two new faces together.", "The slab's two sides differ, so its energy and stress are their means, and any pair of numbers is in the order of the terminations.", "The slab is bare and stoichiometric. A learned potential (PET-OMat) chose its cut and starting positions, from which r²SCAN relaxed it, with its middle held. A reconstruction may have been missed, and no other thickness was tried."], "structure": {"cell": {"a": 4.33, "c": 10.39}, "sites": [["Ca", "2a", 0, 0, 0], ["Pd", "2c", 0, 0.5, 0.25], ["Ag", "2d", 0, 0.5, 0.75], ["Ge", "4e", 0, 0, 0.3826]], "relaxed_in": "r²SCAN", "starting_structure": "a calculated one from the Alexandria database", "slab": {"atoms": 20, "thickness_A": 16.0, "surface_cell": {"a": 4.33, "b": 6.03, "gamma": 111.0}}}, "values": {"mean_surface_energy_J_per_m2": 0.96, "work_function_eV": [2.56, 4.64], "mean_tensile_surface_stress_averaged_over_directions_N_per_m": 0.8, "outer_atoms_move_out_from_slab_middle_A": [{"Ca": -0.38}, {"Ag": -0.25}]}, "ground_state": {"method": "r²SCAN", "program": "dft", "energy_above_hull_meV_per_atom": 44, "magnetic_order": "none"}, "notes_on_the_results": {"notes": ["Another cut of this face gives 0.97 J/m², as the mean of its two sides."]}, "run_times": {"this_property": ["The learned potential PET-OMat, first guess at the structure, which DFT may not use (5 atoms): 9 s on 4 vCPUs (AMD EPYC).", "The learned potential PET-OMat, screening and relaxations of candidate slabs, 4 runs (at most 112 atoms): from 36 s (1 face) to 2.3 min (12 faces) on 16 vCPUs, summing to 4.4 min.", "r²SCAN relaxation in a fixed cell, 5 runs (cell with vacuum): from 76 s (20 atoms, 81 k-points, 5 steps) to 3.0 min (40 atoms, 30 k-points, 5 steps) on 16 vCPUs (Intel Xeon), summing to 9.6 min.", "r²SCAN single point, 8 runs: from 23 s (10 atoms, 1,053 k-points) to 3.5 min (40 atoms, 63 k-points, cell with vacuum) on 16 vCPUs, summing to 12 min.", "r²SCAN single point, 2 runs (5 atoms): 2.5 min (2,873 k-points) and 3.1 min (2,025 k-points) on 4 vCPUs (Intel Xeon).", "Together these used 7.4 vCPU-hours.", "These runs were for 5 cuts of its faces together."]}}